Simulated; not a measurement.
{"formula": "VMoF6", "space_group": "Fm-3m", "property": "magnetic ground state among collinear orders", "method": {"name": "r²SCAN+U (U = 1 eV on V and 2.7 eV on Mo)", "program": "dft", "known_error": "On oxides and halides with a U in our tests, it told rightly whether a magnet has a net moment or is an antiferromagnet in 158 of 184, missed measured ordered moments by 0.3 μB on average, and gave an order to 10 of 11 that really have none. Its competing phases and elements may have used any of our builds. Put on one zero, their energies agreed within 0.13 meV per atom in nine of ten, but about one magnetic run in fifty ended in another state."}, "notes": ["The moments are spins alone, and a site's is that within a sphere whose radius is about 0.4 of its atom's shortest bond. That holds only a third to three quarters of a 4d or 5d ion's spin.", "The gap in r²SCAN+U may be too narrow, but a U on Mo or W can also open a gap in a crystal that is really a metal."], "caution": "Some of these results are doubtful; see the notes after them.", "structure": {"cell": {"a": 7.98}, "sites": [["V", "4a", 0, 0, 0], ["Mo", "4b", 0.5, 0.5, 0.5], ["F", "24e", 0.2424, 0, 0]], "relaxed_in": "r²SCAN+U (U = 1 eV on V and 2.7 eV on Mo)", "starting_structure": "a calculated one, made by putting other elements into a structure from the Materials Project or the Crystallography Open Database and relaxing it with the learned potential PET-OMat"}, "values": {"magnetic_order": "ferrimagnetic", "kind_of_order_is_decided_in_this_method": true, "net_moment_μB_per_formula_unit": 1.0, "magnetisation_T": 0.092, "site_moments_μB": {"V": -1.52, "Mo": 1.74}, "list_of_orders": [{"order": "the ground state's order (spins opposed in all of the Mo–V pairs at 4.00 Å and none of the V–V pairs at 5.65 Å)", "energy_meV_per_magnetic_atom": -39}, {"order": "spins opposed in 2/3 of the Mo–V pairs at 4.00 Å and 2/3 of the V–V pairs at 5.65 Å", "energy_meV_per_magnetic_atom": -28}, {"order": "spins opposed in half of the Mo–V pairs at 4.00 Å and half of the V–V pairs at 5.65 Å", "energy_meV_per_magnetic_atom": -20}, {"order": "parallel spins", "energy_meV_per_magnetic_atom": 0}]}, "ground_state": {"method": "r²SCAN+U", "program": "dft", "energy_above_hull_meV_per_atom": 27}, "notes_on_the_results": {"notes": ["By their coarse meshes of k-points, the list's energies can be several meV off.", "The crystal lies 27 meV per atom above another structure of this formula, one built by analogy with a form of CrMoF₆, in space group R-3.", "Spins are opposed in all of the Mo–V pairs at 3.99 Å and in none of the Mo–Mo pairs at 5.64 Å. The pairs that F bridges at over 140° are Mo–F–V at 3.99 Å (180°), all opposed.", "This is the lowest state found from eight collinear starts. The list's distances and energies, per V or Mo atom, are from rougher runs with fewer k-points, on the structure relaxed from parallel spins. With the two compared states relaxed and with the full k-points, this state lies 39 meV per V or Mo atom below parallel spins. The list leaves out further states, from −19.3 up.", "The electrons with a U may settle in several states, and this is the lowest that a search found in this cell. The orbitals with a U have less symmetry than the starting structure, and the atoms were free to follow. A run that starts from free atoms' orbitals, with high parallel spins, ends instead in a metal. That lies 51 meV per atom above the lowest state that a search of the orbitals finds, with both on a starting guess that a learned potential had relaxed and DFT hadn't."]}}